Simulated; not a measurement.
{"material": "amorphous In₄₀Zn₂₉Ga₁₆Mg₁₅ oxide", "family": "amorphous oxide semiconductors", "design": {"base": "In", "second": "Mg", "second_percent": 15, "third": "Zn", "third_percent": 29, "fourth": "Ga", "fourth_percent": 16}, "nominal_atomic_percent": {"Ga": 7.02, "In": 17.54, "Mg": 6.58, "O": 56.14, "Zn": 12.72}, "method": "One cell of this glass, which learned potentials quenched from the melt and DFT then relaxed. One cell's values scatter about the glass's. Springs kept the hot anions from pairing. So fast a quench leaves more disorder than a real glass has, and the composition may really crystallise or unmix. VASP then calculated the cells in r²SCAN+rVV10 at one k-point, without spin. A cell counts as relaxed if no force is over 0.15 eV/Å. A learned potential proposes how the ions follow a strain or a field, and directions in which it slides are pinned. That can leave one cell's modulus a fifth too high. The moduli are Voigt's averages, an upper bound. Neighbours are counted within 1.32 times the cation's usual distance to its three nearest anions, and their means are over the cations. The mean bond length averages each kind of bond's median. The formation energy is from the elements' crystals and molecules, whose runs had their own cutoff and k-meshes, with no correction. The electrons' responses are plain r²SCAN's. The spectrum is of independent electrons on a finer mesh, with the empty bands raised by HSE06's shift. Tauc's line is fitted where α is 30,000 to 200,000 per cm, and no gap is given where it ends well below the cells' lowest transitions. The index is at 633 nm, from ε∞ in a finite field, with that spectrum's dispersion.", "check_against_measurements": {"summary": "Against measurements on dense films and bulk glasses of oxides and oxynitrides, this method's mean error, and its root-mean-square error in a change, were: density 1% low and 5% (45 cases); Young's modulus 18% low and 21% (29 cases); index 1% high and 3% (34 cases); dielectric constant κ 3% low and 37% (76 cases); Tauc gap 13% low and 23% (31 cases, and 1 with no value). Over amorphous materials of all sorts, they were 1% high and 2% for 50 bond lengths, and 1% high and 13% for 53 coordination numbers. No formation energy or thermal conductivity was compared.", "properties": {"density": {"bar": "met", "least_change_taken_as_resolved": "12%"}, "Young's modulus": {"bar": "missed, with an error in a change of 21% (23% among films), against a bar of 11% and 64% for predicting no change", "least_change_taken_as_resolved": "26%"}, "refractive index": {"bar": "missed, with an error in a change of 4.1% among films, against a bar of 3.5% and 19% for predicting no change", "least_change_taken_as_resolved": "7%"}, "dielectric constant κ": {"bar": "missed, with an error in a change of 37% (45% among films), against a bar of 15% and 90% for predicting no change", "least_change_taken_as_resolved": "57%"}, "mean bond length": {"bar": "missed, with an error in a change of 2.7% among films, against a bar of 2% and 22% for predicting no change", "least_change_taken_as_resolved": "4%"}, "mean coordination number": {"bar": "missed, with an error in a change of 13% (15% among films), against a bar of 10% and 69% for predicting no change", "least_change_taken_as_resolved": "17%"}}}, "atoms_in_the_cell": {"Ga": 7, "In": 17, "Mg": 6, "O": 54, "Zn": 12}, "density_g_per_cm3": 5.711, "youngs_modulus_gpa": 98.401, "mean_coordination": 4.714, "mean_bond_length_angstrom": 2.053, "formation_energy_ev_per_atom": -1.888, "bulk_modulus_gpa": 96.306, "shear_modulus_gpa": 37.001, "failures": [], "structure_from_the_learned_potential": {"cubic_cell_side_angstrom": 10.734, "positions_angstrom": {"Ga": [[4.126, 5.366, 0.103], [7.08, 7.406, 10.344], [3.315, 2.504, 10.662], [0.846, 8.327, 8.689], [4.3, 3.801, 2.924], [5.134, 1.57, 5.312], [3.587, 10.556, 1.721]], "In": [[5.921, 0.237, 9.62], [0.27, 2.999, 8.916], [10.67, 5.579, 6.699], [1.519, 5.744, 3.286], [7.868, 2.314, 7.096], [7.94, 5.608, 7.716], [4.839, 6.207, 5.337], [2.203, 3.391, 5.643], [7.017, 5.414, 2.006], [3.223, 0.606, 7.892], [4.312, 7.312, 2.372], [2.771, 5.518, 8.174], [10.731, 0.253, 6.826], [10.026, 5.684, 10.696], [6.781, 9.548, 1.644], [7.789, 3.274, 10.479], [9.964, 3.003, 4.473]], "Mg": [[0.533, 3.366, 1.306], [9.73, 0.65, 1.94], [3.997, 8.67, 9.777], [6.457, 1.706, 2.258], [8.587, 8.691, 7.279], [2.067, 0.503, 4.598]], "O": [[9.931, 5.33, 8.653], [0.193, 5.271, 1.761], [4.262, 3.667, 1.07], [7.057, 3.4, 1.631], [7.556, 1.186, 10.381], [7.208, 3.785, 8.575], [2.616, 3.81, 3.588], [5.804, 2.237, 6.871], [0.699, 1.77, 5.409], [10.65, 9.755, 2.536], [10.175, 0.01, 0.073], [9.051, 6.954, 6.339], [4.973, 8.161, 5.965], [5.292, 2.454, 3.716], [8.23, 5.342, 3.651], [0.298, 7.602, 10.407], [9.846, 3.409, 10.618], [10.446, 2.275, 2.646], [7.956, 5.665, 0.096], [9.195, 9.966, 5.585], [7.423, 7.429, 8.539], [8.02, 2.189, 4.917], [1.32, 1.146, 8.409], [5.583, 6.424, 0.716], [1.368, 9.77, 5.672], [2.175, 9.434, 9.284], [0.325, 7.32, 4.3], [6.365, 5.136, 6.301], [5.875, 8.39, 3.106], [1.747, 3.426, 10.427], [3.447, 10.439, 3.535], [2.495, 1.008, 0.822], [4.23, 4.429, 9.224], [5.312, 0.383, 1.282], [7.429, 10.332, 7.983], [5.909, 8.941, 10.458], [3.083, 6.994, 4.236], [2.891, 6.034, 1.534], [7.857, 0.324, 2.627], [8.232, 8.227, 0.892], [3.256, 6.808, 9.748], [3.681, 4.791, 6.404], [6.014, 10.682, 5.249], [1.448, 7.09, 7.353], [3.339, 1.479, 5.906], [10.183, 9.374, 8.177], [4.613, 9.9, 8.274], [4.3, 1.633, 9.381], [9.014, 4.09, 6.315], [0.538, 4.668, 4.886], [3.356, 8.803, 1.082], [5.243, 5.39, 3.346], [9.546, 1.622, 8.028], [1.35, 4.093, 7.495]], "Zn": [[7.411, 4.197, 4.97], [7.872, 0.206, 4.579], [10.491, 9.226, 4.3], [10.048, 8.903, 0.925], [5.976, 9.46, 6.975], [8.929, 0.155, 9.326], [1.264, 0.159, 10.253], [9.301, 6.618, 4.433], [1.936, 7.949, 5.503], [4.79, 9.364, 4.433], [2.011, 7.457, 0.507], [5.309, 3.898, 7.718]]}}, "structure_relaxed_by_dft": {"cubic_cell_side_angstrom": 10.718, "positions_angstrom": {"Ga": [[4.119, 5.358, 0.103], [7.067, 7.389, 10.33], [3.31, 2.518, 10.624], [0.843, 8.317, 8.675], [4.306, 3.794, 2.917], [5.119, 1.559, 5.308], [3.577, 10.557, 1.712]], "In": [[5.912, 0.25, 9.585], [0.259, 2.999, 8.896], [10.652, 5.573, 6.686], [1.523, 5.73, 3.281], [7.852, 2.294, 7.092], [7.924, 5.593, 7.704], [4.83, 6.195, 5.334], [2.195, 3.376, 5.634], [7.022, 5.415, 2.005], [3.195, 0.573, 7.871], [4.312, 7.305, 2.371], [2.756, 5.496, 8.168], [10.709, 0.26, 6.823], [10.017, 5.673, 10.684], [6.774, 9.549, 1.627], [7.775, 3.262, 10.469], [9.931, 3.015, 4.459]], "Mg": [[0.539, 3.359, 1.301], [9.719, 0.651, 1.939], [4.001, 8.657, 9.757], [6.459, 1.708, 2.267], [8.574, 8.681, 7.26], [2.049, 0.504, 4.592]], "O": [[9.92, 5.339, 8.642], [0.19, 5.259, 1.767], [4.266, 3.661, 1.064], [7.05, 3.398, 1.642], [7.548, 1.172, 10.379], [7.196, 3.772, 8.566], [2.618, 3.8, 3.586], [5.792, 2.221, 6.869], [0.681, 1.767, 5.396], [10.662, 9.755, 2.538], [10.156, 10.717, 0.082], [9.033, 6.949, 6.327], [4.973, 8.145, 5.951], [5.303, 2.457, 3.72], [8.228, 5.299, 3.651], [0.298, 7.59, 10.396], [9.833, 3.396, 10.604], [10.436, 2.274, 2.643], [7.948, 5.647, 0.086], [9.188, 9.942, 5.585], [7.406, 7.422, 8.518], [7.995, 2.181, 4.904], [1.311, 1.151, 8.402], [5.581, 6.423, 0.715], [1.385, 9.762, 5.7], [2.182, 9.429, 9.265], [0.329, 7.31, 4.283], [6.346, 5.12, 6.297], [5.876, 8.388, 3.096], [1.745, 3.465, 10.396], [3.429, 10.432, 3.531], [2.475, 1.033, 0.821], [4.222, 4.408, 9.208], [5.304, 0.404, 1.285], [7.421, 10.333, 7.956], [5.91, 8.944, 10.435], [3.079, 6.984, 4.23], [2.884, 6.031, 1.534], [7.855, 0.323, 2.624], [8.223, 8.198, 0.915], [3.258, 6.8, 9.725], [3.663, 4.788, 6.39], [6.006, 10.658, 5.233], [1.444, 7.076, 7.341], [3.322, 1.472, 5.894], [10.158, 9.369, 8.172], [4.605, 9.876, 8.249], [4.281, 1.62, 9.348], [9.0, 4.076, 6.315], [0.536, 4.666, 4.876], [3.362, 8.795, 1.073], [5.245, 5.391, 3.342], [9.527, 1.614, 8.026], [1.343, 4.081, 7.479]], "Zn": [[7.357, 4.159, 4.954], [7.866, 0.192, 4.573], [10.483, 9.207, 4.3], [10.042, 8.88, 0.94], [5.969, 9.451, 6.951], [8.916, 0.137, 9.318], [1.258, 0.164, 10.244], [9.287, 6.597, 4.424], [1.929, 7.935, 5.498], [4.772, 9.351, 4.42], [2.013, 7.455, 0.503], [5.296, 3.884, 7.704]]}}, "run_times": ["melt and quench on the learned potential PET-MAD-S 1.6 (with VASP's single points, to correct its pressure), 6 runs (96 to 100 atoms): 1,928 to 3,907 s each on 16 vCPUs (AMD EPYC, Intel Xeon).", "r²SCAN+rVV10 relaxation in VASP, 6 runs (96 to 100 atoms): 732 to 6,334 s each on 16 vCPUs (AMD EPYC, Intel Xeon).", "r²SCAN response to a field in VASP, 4 runs (96 to 100 atoms): 1,187 to 3,122 s each on 16 vCPUs (AMD EPYC, Intel Xeon).", "r²SCAN+rVV10 force constants in VASP, 4 runs (96 to 100 atoms): 1,433 to 1,857 s each on 16 vCPUs (AMD EPYC, Intel Xeon).", "r²SCAN+rVV10 elastic constants in VASP, 6 runs (96 to 100 atoms): 2,456 to 8,380 s each on 16 vCPUs (AMD EPYC, Intel Xeon).", "HSE06 levels in VASP, 4 runs (96 to 100 atoms): 242 to 376 s each on 16 vCPUs (AMD EPYC, Intel Xeon).", "r²SCAN optical spectrum in VASP, 4 runs (96 to 100 atoms): 1,798 to 2,496 s each on 16 vCPUs (AMD EPYC)."]}